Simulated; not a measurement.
{"formula": "CaWO4", "space_group": "I4_1/a", "property": "the electronic and static permittivities, Born charges and optical vibrations at Γ", "method": {"name": "the dielectric response, starting from the crystal as relaxed in HSE06+D3", "program": "our DFT code", "run_in": "HSE06+D3", "as_run": ["Our DFT code calculated the response to a field and the vibrations at Γ by perturbation theory in HSE06+D3, for the relaxed crystal. The force constants come from a coarser k-mesh than usual, and are corrected by the change that r²SCAN shows between the two."], "by_quantity": ["birefringence: HSE06+D3, of the electrons alone, at long wavelengths; in size", "refractive index: HSE06+D3, of the electrons alone, at long wavelengths"], "in_general": "Perturbation theory gives the electronic permittivity and, except in most magnets, the Born charges. Where it can't take the ground state's functional, another stands in. Harmonic vibrations give the ions' part. Against measurements, r²SCAN's electronic permittivity was typically 5% off (HSE06's 2%), at worst 31% high or 66% low, and the top frequency 3%. Across 120 crystals, r²SCAN's static permittivity was typically 4% off below 20, and 21% above. Our DFT code gives the electrons' response and force constants. A repeat uses VASP. Our own scripts take slopes where runs give only forces or Berry phases, impose symmetry and sum rules, find the modes, and apply Gonze and Lee's formulas."}, "notes": ["Our DFT code calculated the response to a field and the vibrations at Γ by perturbation theory in HSE06+D3, for the relaxed crystal. The force constants come from a coarser k-mesh than usual, and are corrected by the change that r²SCAN shows between the two."], "values": {"electronic_permittivity": 3.48, "static_permittivity": 10.3, "refractive_index": 1.866, "birefringence": 0.012, "lowest_optical_vibration_at_Γ_in_cm⁻¹": 83, "highest_vibration_at_Γ_without_the_longitudinal_shift_in_cm⁻¹": 957, "highest_vibration_at_Γ_with_the_longitudinal_shift_in_cm⁻¹": 957}, "structure": {"origin_choice": 2, "cell": {"a": 5.201, "c": 11.228}, "sites": [["Ca", "4a", 0, 0.25, 0.125], ["W", "4b", 0, 0.25, 0.625], ["O", "16f", 0.155, 0.0089, 0.7113]], "relaxed_in": "HSE06+D3", "starting_structure": "a measured one from the Crystallography Open Database"}, "notes_on_the_results": {"notes": ["Electronic permittivity ε∞, with the ions held: 3.47 in the plane of a and b and 3.51 along c, with a mean of 3.48. Well below the gap and above the vibrations, the mean gives a refractive index of 1.866, and the birefringence is 0.012, with the higher index for a field along c.", "Born charges in e, as means over directions: Ca +2.79, W +4.80, O −1.90 (principal values −3.29, −1.27 and −1.14).", "Static permittivity, with the ions free and the cell held: 10.9 in the plane of a and b and 9.23 along c, with a mean of 10.3. Of the 6.86 that the ions add to the mean, 2.45 comes from the vibration at 209 cm⁻¹ (kinetic energy 83% Ca and 12% W), 1.46 from that at 243 cm⁻¹ (70% O and 29% Ca) and 1.09 from that at 144 cm⁻¹ (95% O). The polar vibrations' mean frequency, weighted by what each adds and taken over inverse squares, is 218 cm⁻¹.", "Optical vibrations at Γ, without the longitudinal shift, run from 83 to 957 cm⁻¹, and number 33. The lowest one's kinetic energy is 84% W and 15% O, and the highest one's 100% O. With the field that a long polar wave brings, the polar vibrations reach 931 cm⁻¹ at most, so the highest frequency is still the 957 of one that isn't polar."]}, "run_times": {"this_calculation": ["Our DFT code, HSE06+D3 DFPT Γ-point phonons with their ground state (12 atoms, 32 k-points): 11 min on 16 vCPUs (Intel Xeon).", "Our DFT code, r²SCAN DFPT Γ-point phonons with their ground state, 2 runs (12 atoms): 35 s (32 k-points) and 2.6 min (75 k-points) on 16 vCPUs (Intel Xeon).", "Our DFT code, HSE06 single point (12 atoms, 16 k-points): 10 s on 16 vCPUs (Intel Xeon).", "Our DFT code, HSE06 DFPT permittivity and Born charges with their ground state (12 atoms, 16 k-points): 2.5 min on 16 vCPUs (Intel Xeon).", "Together these used 4.4 vCPU-hours."]}}